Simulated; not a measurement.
{"formula": "Sc6CrSb2", "space_group": "P-62m", "property": "magnetic moments under pressure", "method": {"name": "r²SCAN, from cells of slightly less and more volume with the shape and atoms relaxed, at 0 K", "program": "dft", "known_error": "In our tests of r²SCAN on three strongly magnetic metals, the net moment's fall with pressure was within 12% of the measured one in two of them, but three times too small in YFe₂, and in 29 crystals whose d ln m/d ln V was 1 or more, another meta-GGA found no magnetic order in half, and typically differed by a factor of two in the rest."}, "notes": ["The values leave out spin–orbit coupling.", "The remaining notes are on the crystal's structure and ground state.", "r²SCAN puts the magnetic metals Cr, Fe and Co too low in energy beside many of their compounds, so one that has been made can seem unstable, most of all where that element is among its competing phases.", "r²SCAN can give a metal moments that are too large, or that the real one lacks, and can choose the wrong order."], "structure": {"cell": {"a": 7.618, "c": 4.114}, "sites": [["Sc", "3f", 0.402, 0, 0], ["Sc", "3g", 0.762, 0, 0.5], ["Cr", "1a", 0, 0, 0], ["Sb", "2d", "1/3", "2/3", 0.5]], "relaxed_in": "r²SCAN", "starting_structure": "a calculated one from the Alexandria database"}, "values": {"log_moment_slope_with_log_volume": 0.84, "hydrostatic_bulk_modulus_GPa": 68.6}, "ground_state": {"method": "r²SCAN", "program": "dft", "energy_above_hull_meV_per_atom": 7, "magnetic_order": "ferrimagnetic"}, "notes_on_the_results": {"notes": ["With 2% less and more volume (steps of 0.02 in ln V), and the shape and atoms relaxed, in the same magnetic order, the pressure changes by +1.43 and −1.32 GPa, which is a bulk modulus of 68.6 GPa. Each 1% of volume changes a by 0.29% and c by 0.42%.", "The integral of the spin density's size, which is 0.90 μB per atom, changes by −1.73% when squeezed and by +1.62% when stretched, so d ln m/d ln V is 0.84. The net moment changes by +0.017 and −0.021 μB per formula unit."]}, "run_times": {"this_property": ["r²SCAN relaxation in a fixed cell, 5 runs (9 atoms, 588 k-points, spin-polarised): from 26 s (2 steps) to 45 s (4 steps) on 16 vCPUs (AMD EPYC), summing to 2.9 min."]}}